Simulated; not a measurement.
{"material": "amorphous SiO₂/largely crystalline HfO₂ with an oxide layer of 50% Ca and 50% U", "family": "dipole layers between amorphous silica and largely crystalline hafnia", "design": {"dopant": "U", "codopant": "Ca", "share": 50}, "added_cations_1e14_per_cm2": {"Ca": 3.63, "U": 3.63}, "method": "Learned potentials made this structure. NEP89 quenched the two films, and PET-MAD relaxed them, and then, with every mass set to 25 u, melted the middle of the stack at 5000 K, held it at 3200 K for 4.5 ps, cooled it to 1400 K in 9 ps and then to 100 K, and relaxed it. r²SCAN at 500 eV (PAW, Γ point, dipole correction) then relaxed it for up to 12 steps, towards 0.12 eV/Å. Atoms tagged 0 stayed where the potentials put them, and those tagged 2 moved as one body. The undoped stacks' and crystalline oxides' values were calculated beforehand in the DFT code, with the same PAW files. A threshold shift is the vacuum step of a blank, which is the same stack with a layer of HfO₂, less this stack's.", "check_against_measurements": "This method missed its check: for six elements, differences between mean shifts were 0.32 V off, where 0.25 was allowed and predicting no change gives 0.44. That supports a large change's direction, and not its size. The other quantities are unchecked. No measured shift was compared for Ca. No measured shift was compared for U.", "limits": "There is no silicon channel, gate metal or fixed charge, and the layer was put at the interface by hand. The potentials have no explicit long-range electrostatics. PET-MAD's energies favour large dipoles more than r²SCAN's do, so it probably exaggerates differences between layers. The slab's free faces can set its gap. The melt's height is fixed by an assumed volume for each oxide, which the added thickness mostly repeats.", "note": "This is one small glass. Its step scatters from glass to glass by 0.6 to 1.2 V, depending on the layer, so only the mean of many is a prediction. A state's shares are as the DFT code divides it among the atoms, and another division would give other shares.", "zero_of_the_shifts": "The blank only adds HfO₂ to HfO₂, which should shift nothing, yet its vacuum step lies 0.26 ± 0.05 V from that of the stack with no layer, for an unknown cause. So the zero of these shifts is unsure by about that much, and those from the blank were mostly more negative than the measured ones.", "threshold_shift_of_all_cells_V": {"mean": -0.321, "standard_error": 0.074, "cells": 124, "mean_from_the_stack_with_no_layer": -0.041}, "r2SCAN": {"vacuum_step_hafnia_less_silica_eV": -1.575, "slab_gap_eV": 1.577, "highest_filled_state_shares": {"O": 0.95, "Si": 0.03, "Hf": 0.0, "Ca": 0.01, "U": 0.01}, "lowest_empty_state_shares": {"O": 0.11, "Si": 0.0, "Hf": 0.0, "Ca": 0.0, "U": 0.88}, "threshold_shift_V": 0.192, "largest_force_left_eV_per_angstrom": 0.552, "dopants": {"Ca": {"effective_coordination_number": 4.7, "oxygen_bond_angstrom": 2.322, "share_of_its_oxygens_on_Si": 0.47, "share_of_its_oxygens_on_Hf": 0.35}, "U": {"effective_coordination_number": 3.71, "oxygen_bond_angstrom": 1.944, "share_of_its_oxygens_on_Si": 0.25, "share_of_its_oxygens_on_Hf": 0.25}}, "Si_O_Si_bridges": 43, "oxygens_on_one_Si": 10, "O_O_bonds": 0}, "structure_from_the_learned_potentials": {"cell_angstrom": [10.5, 10.5, 30.0], "elements": "O O O O O O O O Si O Si O O O Si O Si O O Si O Si O O Si Si Si O O O Si O O O Si O Si O O O Si O O O O O O O O Si Si Si Si O Si O O O O Si O O Si O Si O Si O O O Si Si Hf O O Hf Hf O O O O Hf O O O O O Hf O Hf O O O O Hf O O Hf O Hf O Hf O O O O O O Hf O O O O Hf Hf Hf O Hf O O Hf O O O Hf O Hf O O O Hf Hf O O Hf O Hf O O O Hf O Hf O O O Ca Ca O U O O O Ca O O U O O O O O O U O O Ca U", "tags": "001010101101101100101000000111100101010101101000101000101111001110101011212122221212212111121121211212122211222212112122112122122122112111121211111111111111111111111111", "positions_angstrom": [[5.346, 7.885, 5.724], [6.791, 5.822, 6.125], [6.688, 10.316, 10.665], [0.037, 2.566, 6.94], [7.905, 7.595, 16.661], [3.437, 4.273, 8.359], [5.386, 3.763, 11.714], [1.665, 0.792, 5.972], [3.639, 9.334, 11.254], [7.112, 2.205, 10.281], [1.586, 2.216, 6.734], [6.866, 4.654, 9.698], [10.349, 8.619, 11.132], [2.336, 8.826, 7.47], [7.611, 0.785, 9.752], [1.753, 4.248, 13.786], [7.77, 0.373, 6.573], [4.191, 5.452, 6.101], [7.717, 4.111, 12.826], [1.474, 7.513, 7.947], [1.434, 5.815, 18.562], [8.383, 5.905, 6.394], [7.542, 0.557, 8.168], [5.347, 9.317, 7.921], [9.937, 8.491, 6.184], [5.214, 8.133, 9.035], [2.143, 9.734, 6.109], [9.983, 5.495, 13.934], [4.969, 9.054, 12.143], [3.905, 8.59, 9.84], [10.059, 10.235, 11.231], [5.153, 6.782, 8.12], [8.458, 3.424, 8.26], [2.14, 2.791, 10.557], [2.932, 2.97, 9.174], [3.415, 0.429, 11.121], [5.375, 6.476, 6.523], [7.558, 8.538, 12.484], [8.534, 5.994, 8.019], [2.343, 8.583, 11.822], [9.028, 3.075, 6.762], [7.666, 0.039, 14.553], [9.49, 5.107, 10.315], [8.937, 9.77, 6.274], [1.077, 6.396, 12.152], [9.098, 7.178, 5.648], [3.725, 9.862, 5.668], [1.899, 6.135, 7.167], [9.262, 0.037, 12.625], [8.52, 4.809, 9.13], [6.403, 8.937, 11.409], [2.922, 4.879, 6.928], [5.168, 9.394, 6.292], [10.449, 7.977, 7.639], [8.364, 9.516, 13.554], [0.84, 8.941, 5.405], [6.358, 7.861, 10.179], [9.145, 0.347, 10.066], [9.398, 8.581, 14.393], [1.064, 5.711, 13.663], [6.382, 10.398, 5.859], [2.355, 1.893, 8.121], [1.203, 7.665, 11.124], [4.592, 2.683, 9.575], [5.951, 3.376, 10.232], [8.192, 1.866, 6.065], [2.21, 1.45, 11.499], [2.261, 3.598, 6.136], [1.532, 7.267, 9.577], [8.988, 4.465, 5.91], [1.602, 2.662, 14.259], [6.137, 4.022, 13.142], [3.926, 2.528, 24.17], [0.143, 2.058, 14.631], [2.637, 4.282, 24.54], [5.418, 7.915, 19.189], [1.261, 4.28, 23.07], [0.139, 9.531, 22.773], [7.918, 6.024, 22.579], [7.913, 9.525, 22.579], [0.88, 0.603, 11.221], [3.923, 9.528, 24.17], [1.353, 10.004, 14.382], [5.392, 6.029, 22.772], [5.077, 7.778, 24.591], [1.366, 4.263, 20.914], [2.665, 9.529, 22.587], [5.478, 4.042, 19.172], [4.543, 9.543, 20.15], [0.044, 4.26, 18.617], [5.31, 8.033, 17.261], [7.883, 7.777, 24.531], [9.168, 4.607, 20.01], [3.614, 6.05, 16.373], [1.26, 7.781, 23.072], [3.179, 0.886, 19.187], [2.632, 0.779, 24.541], [2.513, 9.469, 20.361], [1.553, 7.786, 21.035], [3.929, 6.028, 24.168], [1.492, 0.898, 20.914], [6.512, 4.28, 23.065], [3.816, 4.677, 20.159], [10.323, 7.781, 24.595], [5.079, 4.279, 24.592], [2.635, 7.782, 24.543], [6.795, 2.431, 18.853], [3.408, 7.466, 19.255], [9.171, 9.528, 24.162], [2.668, 6.032, 22.586], [0.141, 2.531, 22.774], [5.387, 9.531, 22.775], [9.007, 7.681, 20.095], [9.173, 2.53, 24.163], [5.385, 0.731, 19.333], [0.46, 0.903, 19.013], [5.075, 0.78, 24.594], [2.772, 2.687, 20.45], [7.882, 0.781, 24.527], [10.322, 0.78, 24.591], [7.878, 6.087, 20.479], [1.618, 2.803, 18.721], [7.884, 4.282, 24.54], [5.386, 5.322, 13.858], [6.504, 0.78, 23.062], [7.915, 2.538, 22.579], [8.114, 9.415, 20.464], [0.144, 6.032, 22.779], [10.326, 4.278, 24.593], [4.731, 2.414, 20.3], [1.258, 0.78, 23.07], [9.173, 6.028, 24.165], [9.577, 2.461, 18.76], [1.287, 0.861, 17.086], [6.507, 7.78, 23.061], [4.973, 0.687, 17.317], [2.352, 6.031, 20.375], [6.831, 0.79, 20.933], [1.12, 9.517, 19.001], [2.667, 2.526, 22.588], [3.209, 1.672, 17.277], [5.389, 2.531, 22.774], [8.14, 2.443, 20.3], [6.611, 7.822, 20.976], [6.804, 4.156, 20.913], [6.293, 6.001, 19.161], [8.279, 2.25, 13.95], [8.621, 5.952, 12.129], [6.166, 5.18, 16.541], [2.268, 7.305, 16.966], [6.012, 2.82, 14.227], [1.462, 6.665, 14.903], [9.298, 0.516, 20.224], [6.698, 9.82, 16.512], [9.353, 0.003, 16.938], [2.677, 2.512, 15.485], [9.345, 6.707, 15.664], [4.256, 3.328, 17.699], [2.694, 9.026, 16.482], [2.309, 1.887, 13.021], [5.766, 8.341, 14.728], [0.224, 8.017, 16.718], [9.783, 5.089, 16.97], [0.17, 10.254, 15.675], [7.779, 6.354, 14.5], [6.817, 9.584, 18.9], [4.469, 3.905, 15.453], [5.889, 6.735, 15.568]]}, "structure_after_r2SCAN": {"cell_angstrom": [10.5, 10.5, 30.0], "elements": "O O O O O O O O Si O Si O O O Si O Si O O Si O Si O O Si Si Si O O O Si O O O Si O Si O O O Si O O O O O O O O Si Si Si Si O Si O O O O Si O O Si O Si O Si O O O Si Si Hf O O Hf Hf O O O O Hf O O O O O Hf O Hf O O O O Hf O O Hf O Hf O Hf O O O O O O Hf O O O O Hf Hf Hf O Hf O O Hf O O O Hf O Hf O O O Hf Hf O O Hf O Hf O O O Hf O Hf O O O Ca Ca O U O O O Ca O O U O O O O O O U O O Ca U", "tags": "001010101101101100101000000111100101010101101000101000101111001110101011212122221212212111121121211212122211222212112122112122122122112111121211111111111111111111111111", "positions_angstrom": [[5.346, 7.885, 5.724], [6.791, 5.822, 6.125], [6.446, 10.342, 10.596], [0.037, 2.566, 6.94], [7.571, 7.557, 16.754], [3.437, 4.273, 8.359], [5.362, 3.835, 11.707], [1.665, 0.792, 5.972], [3.597, 9.368, 11.258], [7.098, 2.197, 10.306], [1.586, 2.216, 6.734], [6.879, 4.648, 9.713], [10.3, 8.489, 11.144], [2.336, 8.826, 7.47], [7.498, 0.746, 9.756], [1.662, 4.289, 13.891], [7.77, 0.373, 6.573], [4.191, 5.452, 6.101], [7.649, 4.213, 12.887], [1.474, 7.513, 7.947], [1.179, 6.058, 18.506], [8.383, 5.905, 6.394], [7.542, 0.557, 8.168], [5.347, 9.317, 7.921], [9.937, 8.491, 6.184], [5.214, 8.133, 9.035], [2.143, 9.734, 6.109], [10.049, 5.796, 13.957], [4.9, 9.046, 12.181], [3.911, 8.639, 9.845], [10.012, 10.113, 11.208], [5.153, 6.782, 8.12], [8.458, 3.424, 8.26], [2.076, 2.788, 10.514], [2.932, 2.97, 9.174], [3.347, 0.469, 11.207], [5.375, 6.476, 6.523], [7.502, 8.639, 12.457], [8.534, 5.994, 8.019], [2.288, 8.62, 11.796], [9.028, 3.075, 6.762], [7.611, 0.147, 14.507], [9.502, 5.092, 10.313], [8.937, 9.77, 6.274], [1.194, 6.338, 12.102], [9.098, 7.178, 5.648], [3.725, 9.862, 5.668], [1.899, 6.135, 7.167], [9.384, -0.048, 12.676], [8.52, 4.809, 9.13], [6.312, 8.971, 11.4], [2.922, 4.879, 6.928], [5.168, 9.394, 6.292], [10.449, 7.977, 7.639], [8.302, 9.581, 13.541], [0.84, 8.941, 5.405], [6.339, 7.859, 10.201], [8.939, 0.134, 10.156], [9.171, 8.597, 14.508], [1.147, 5.836, 13.675], [6.382, 10.398, 5.859], [2.355, 1.893, 8.121], [1.215, 7.627, 11.104], [4.581, 2.688, 9.602], [5.946, 3.383, 10.244], [8.192, 1.866, 6.065], [2.034, 1.413, 11.397], [2.261, 3.598, 6.136], [1.554, 7.253, 9.563], [8.988, 4.465, 5.91], [1.367, 2.675, 14.212], [6.062, 4.087, 13.152], [3.604, 2.754, 24.064], [-0.094, 2.175, 14.682], [2.315, 4.507, 24.434], [5.138, 8.146, 19.095], [0.938, 4.506, 22.964], [-0.184, 9.756, 22.668], [7.596, 6.249, 22.474], [7.59, 9.751, 22.473], [0.815, 0.477, 10.919], [3.6, 9.754, 24.065], [1.142, 10.073, 14.508], [5.069, 6.255, 22.666], [4.754, 8.004, 24.485], [1.054, 4.504, 20.786], [2.342, 9.754, 22.482], [5.181, 4.234, 18.961], [4.252, 9.739, 20.059], [-0.156, 4.462, 18.728], [4.775, 8.06, 17.104], [7.56, 8.003, 24.426], [8.867, 4.839, 20.015], [3.358, 5.87, 16.583], [0.937, 8.007, 22.966], [2.932, 1.062, 19.11], [2.309, 1.004, 24.436], [2.2, 9.713, 20.274], [1.272, 8.007, 20.933], [3.606, 6.254, 24.062], [1.193, 1.117, 20.819], [6.189, 4.506, 22.959], [3.513, 4.861, 19.952], [10.001, 8.007, 24.489], [4.756, 4.505, 24.487], [2.312, 8.007, 24.437], [6.503, 2.608, 18.726], [3.152, 7.671, 19.161], [8.849, 9.754, 24.057], [2.346, 6.258, 22.481], [-0.182, 2.756, 22.668], [5.065, 9.756, 22.669], [8.68, 7.9, 20.026], [8.851, 2.755, 24.058], [5.106, 0.94, 19.232], [0.085, 1.121, 18.955], [4.752, 1.006, 24.489], [2.503, 2.894, 20.334], [7.559, 1.007, 24.422], [9.999, 1.005, 24.486], [7.554, 6.298, 20.382], [1.281, 2.965, 18.697], [7.562, 4.508, 24.435], [5.293, 5.362, 13.917], [6.182, 1.006, 22.957], [7.592, 2.763, 22.474], [7.802, 9.624, 20.37], [-0.179, 6.257, 22.673], [10.003, 4.504, 24.488], [4.457, 2.63, 20.182], [0.935, 1.006, 22.964], [8.85, 6.253, 24.06], [9.247, 2.712, 18.75], [0.978, 1.079, 17.054], [6.185, 8.006, 22.956], [4.73, 0.658, 17.197], [2.094, 6.261, 20.274], [6.494, 0.98, 20.827], [0.767, 9.762, 18.963], [2.344, 2.752, 22.482], [2.98, 1.617, 17.142], [5.066, 2.756, 22.668], [7.801, 2.675, 20.218], [6.275, 8.044, 20.874], [6.456, 4.373, 20.769], [5.978, 6.244, 19.053], [8.166, 2.396, 14.094], [8.666, 5.969, 12.093], [5.864, 5.002, 16.738], [2.374, 7.407, 16.871], [5.891, 2.873, 14.211], [1.79, 6.855, 14.769], [8.951, 0.744, 20.185], [6.448, 9.859, 16.374], [9.139, 0.071, 17.086], [2.539, 2.35, 15.299], [9.226, 6.752, 15.773], [3.944, 3.275, 17.588], [2.304, 9.232, 16.735], [1.83, 1.886, 12.893], [5.835, 8.144, 14.734], [0.06, 7.946, 16.645], [9.605, 5.125, 16.986], [-0.053, 10.297, 15.79], [7.734, 6.036, 14.79], [6.518, 9.732, 18.759], [4.191, 3.862, 15.331], [5.83, 6.604, 15.72]]}, "run_times": ["melt and quench of 2 cells with the learned potential PET-MAD, 64 runs (168 atoms): 3,967 to 7,503 s each on 4 vCPUs (AMD EPYC).", "r²SCAN relaxation, 128 runs (168 atoms): 435 to 2,648 s each on 16 vCPUs (AMD EPYC, Intel Xeon).", "HSE06 single point, 4 runs (168 atoms): 721 to 2,052 s each on 16 vCPUs (AMD EPYC, Intel Xeon)."]}